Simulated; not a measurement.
{"formula": "AgGaSiS4", "space_group": "I-4", "property": "refractive index and optical absorption", "method": {"name": "r²SCAN by independent particles, moved to HSE06's gap, without excitons, local fields, phonons or spin–orbit coupling", "program": "dft", "known_error": "In our tests on 54 crystals with direct gaps over 1.2 eV, it missed the refractive index measured below the gap by 3% on average, while Abbe numbers were about a quarter too high, and absorption near the edge was often only half the measured."}, "notes": ["The onsets share the error of HSE06's gap. In our tests on 80 compounds of Cu or Ag, HSE06 missed the measured gap by 0.35 eV on average, and was usually too narrow.", "Coordinates of k are in the reciprocal axes of the conventional cell.", "The remaining notes are on the crystal's structure and ground state.", "r²SCAN puts Cu's and Ag's filled d levels too high, so such a compound's gap is typically 0.6 to 1.1 eV too narrow, and can close."], "values": {"refractive_index_at_long_wavelengths": 2.32, "electronic_permittivity": 5.38, "refractive_index_at_589_nm": 2.42, "refractive_index_at_589_nm_by_polarisation": {"across c": 2.44, "along c": 2.39}, "birefringence_at_long_wavelengths": 0.05, "birefringence_at_589_nm": 0.051, "abbe_number": 17, "onset_of_direct_absorption_at_1_per_μm_eV": 3.91, "onset_above_band_gap_eV": 0.35, "onset_of_direct_absorption_at_10_per_μm_eV": 4.07, "direct_absorption_at_589_nm_per_μm": 0, "efficiency_of_an_ideal_solar_cell_0.5_μm_thick_by_direct_absorption_percent": 0.1}, "structure": {"cell": {"a": 5.735, "c": 9.425}, "sites": [["Ag", "2a", 0, 0, 0], ["Ga", "2b", 0, 0, 0.5], ["Si", "2c", 0, 0.5, 0.25], ["S", "8g", 0.2093, 0.253, 0.3617]], "relaxed_in": "r²SCAN", "starting_structure": "a calculated one from the Alexandria database"}, "ground_state": {"method": "r²SCAN", "program": "dft", "energy_above_hull_meV_per_atom": 0, "magnetic_order": "none"}, "notes_on_the_results": {"notes": ["Every transition is moved up by 0.71 eV, which makes the least direct gap 3.91 eV, as in HSE06. The band gap in HSE06 is 3.56 eV, and without phonons nothing is absorbed between the two.", "The transition across r²SCAN's least direct gap, at the zone-boundary point k = (0.5, 0.5, 0), is allowed: its Kane energy 2|p|²/m is 1.54 eV, as a mean over polarisations (0.00 across c and 4.6 along c).", "The polarisations' onsets lie close together: their spread, from where one reaches 1 per μm to where all do, is 0.04 eV.", "Up to 11 eV, the mean ε₂, smoothed, has peaks of 8.6 at 6.6 eV and 8.7 at 7.4 eV."]}, "run_times": {"this_property": ["HSE06 single point with band energies (7 atoms, 4×4×4 k-mesh, bands at 3 k-points): 18 s on 16 vCPUs (AMD EPYC).", "r²SCAN single point with independent-particle optics, 2 runs (7 atoms, 5×5×5 k-mesh): 9 s (1 k-point for the optics, 14 empty bands) and 74 s (30 empty bands) on 4 vCPUs (AMD EPYC).", "Together these used 10 vCPU-minutes."]}}